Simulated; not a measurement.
{"formula": "EuYRh2B2N2", "space_group": "P4mm", "property": "relaxed structure and formation energy", "method": {"name": "r²SCAN", "program": "dft", "known_error": "On compounds other than oxides and halides in our tests, it missed measured formation enthalpies by 0.06 eV per atom and volumes by 1.6% on average. Its competing phases and elements may have used any of our builds. Put on one zero, their energies agreed within 0.13 meV per atom in nine of ten, but about one magnetic run in fifty ended in another state."}, "notes": ["A learned potential took the relaxation's first steps, and DFT finished it. No distortion of lower symmetry was looked for, except any that an order of spins or orbitals brings, so the crystal may be unstable against one.", "The hull is built from a list of measured and predicted phases of these elements, in the same method. Most of those were relaxed by a learned potential and then loosely by DFT, which in a few left the potential's cell as it was.", "In our tests the cohesive energies of 22 transition metals missed by 0.4 eV per atom on average, and a compound carries its elements' errors in proportion.", "The states at the Fermi level are averaged over about 0.1 eV.", "A label such as B1 counts that element's sites, in the structure's order.", "Our list of phases has no other structure of this formula, so none was compared.", "r²SCAN puts Eu's filled 4f levels too high, which narrows the gap of a compound of divalent Eu or closes it, and its volume can be 5% too small. It also binds trivalent Eu too weakly, by about 0.6 eV for each Eu atom beyond its usual error, in our test against measurement.", "r²SCAN can choose the wrong magnetic order in a metal."], "caution": "Some of these results are doubtful; see the notes after them.", "values": {"formation_energy_eV_per_atom": -1.187, "energy_above_hull_meV_per_atom": 5, "cohesive_energy_eV_per_atom": 6.08, "band_gap_eV": 0.0, "states_at_fermi_level_per_eV_per_atom": 0.56, "unenhanced_sommerfeld_coefficient_mJ_per_K2_per_mol_of_atoms": 1.31, "density_g_per_cm3": 7.89, "volume_Å3_per_atom": 13.06, "magnetic_order": "ferromagnetic", "kind_of_order_is_decided_in_this_method": false, "net_moment_μB_per_formula_unit": 6.71, "dimensions_of_bonding": 3, "is_polar": true, "nearest_neighbours_Å": {"B–N": 1.45, "Rh–B": 2.18, "Y–N": 2.33, "Eu–N": 2.38}, "neighbours": {"Eu": "5 N (1 at 2.38 and 4 at 2.65 Å), 5 B (4 at 2.96 and 1 at 3.60 Å), 4 Rh at 3.12 Å, 4 Y at 3.62 Å and 4 Eu at 3.75 Å [1 more B at 3.84 Å]", "Y": "5 N (1 at 2.33 and 4 at 2.65 Å), 4 B at 2.98 Å, 4 Rh at 3.11 Å and 4 Eu at 3.62 Å", "Rh": "4 B (2 at 2.18 and 2 at 2.21 Å), 4 Rh at 2.65 Å, 2 Y at 3.11 Å and 2 Eu at 3.12 Å [RhB₄ tetrahedron, angles 106 to 119°]", "B1 and B2": "1 N at 1.45 Å and 4 Rh at 2.18 to 2.21 Å", "N1": "1 B at 1.45 Å, 1 Eu at 2.38 Å and 4 Y at 2.65 Å", "N2": "1 B at 1.45 Å, 1 Y at 2.33 Å and 4 Eu at 2.65 Å"}, "shortest_distances_of_other_pairs_Å": {"Y–Y": 3.75}, "lowest_mixture_of_other_formulas": [{"formula": "EuRhBN", "space_group": "P4/nmm", "share_of_atoms": 0.333, "formation_energy_eV_per_atom": -1.088, "structure_is_from": "Alexandria"}, {"formula": "Eu2Rh5B4", "space_group": "Fmmm", "share_of_atoms": 0.229, "formation_energy_eV_per_atom": -0.71, "structure_is_from": "the Materials Project"}, {"formula": "YN", "space_group": "Fm-3m", "share_of_atoms": 0.208, "formation_energy_eV_per_atom": -1.959, "structure_is_from": "the Materials Project"}, {"formula": "BN", "space_group": "P6_3/mmc", "share_of_atoms": 0.125, "formation_energy_eV_per_atom": -1.379, "structure_is_from": "the Materials Project"}, {"formula": "YRh3B", "space_group": "Pm-3m", "share_of_atoms": 0.104, "formation_energy_eV_per_atom": -0.828, "structure_is_from": "the Materials Project"}], "energy_above_that_mixture_meV_per_atom": 5}, "structure": {"cell": {"a": 3.747, "c": 7.438}, "sites": [["Eu", "1a", 0, 0, 0], ["Y", "1b", 0.5, 0.5, 0.3311], ["Rh", "2c", 0.5, 0, 0.6651], ["B", "1a", 0, 0, 0.5159], ["B", "1b", 0.5, 0.5, 0.8236], ["N", "1a", 0, 0, 0.3205], ["N", "1b", 0.5, 0.5, 0.0184]], "relaxed_in": "r²SCAN", "before_relaxation": {"source": "a calculated one from the Open Quantum Materials Database", "space_group": "P4mm", "cell": {"a": 3.743, "c": 7.495}, "sites": [["Eu", "1a", 0, 0, 0], ["Y", "1b", 0.5, 0.5, 0.3307], ["Rh", "2c", 0.5, 0, 0.6698], ["B", "1a", 0, 0, 0.5164], ["B", "1b", 0.5, 0.5, 0.8343], ["N", "1a", 0, 0, 0.3238], ["N", "1b", 0.5, 0.5, 0.0234]]}}, "notes_on_the_results": {"notes": ["Through its 5 N, Eu shares edges with 4 Eu and 4 Y, and corners with 4 Eu (Eu–N–Eu 174°). Through its 5 N, Y shares edges with 4 Eu and 4 Y, and corners with 4 Y (Y–N–Y 177°). That count leaves out Rh and B.", "The formation energy is relative to distorted bcc Eu (antiferromagnetic in r²SCAN), hcp Y (ferromagnetic in r²SCAN, unlike the real metal; the moments lower that metal by about 40 meV per Y atom), fcc Rh, α-rhombohedral B and N₂ molecules.", "The magnetic order is undecided, since the lowest states are too close to rank with confidence."]}, "run_times": {"relaxation_and_ground_state": ["The learned potential PET-OMat, first guess at the structure, which DFT may not use (8 atoms): 10 s on 4 vCPUs (AMD EPYC).", "r²SCAN single point, 4 runs (spin-polarised): from 23 s (8 atoms, 100 k-points) to 2.8 min (8 atoms, 968 k-points) on 4 vCPUs (Intel Xeon), summing to 5.8 min.", "r²SCAN single point, 2 runs (32 atoms, spin-polarised): 3.1 min (144 k-points, light settings) and 13 min (288 k-points) on 16 vCPUs (Intel Xeon).", "r²SCAN relaxation (8 atoms, 384 k-points, spin-polarised, 5 steps): 15 s on 16 vCPUs (Intel Xeon).", "r²SCAN single point, 7 runs (spin-polarised): from 14 s (8 atoms, 294 k-points, light settings) to 38 s (8 atoms, 1,152 k-points) on 4 vCPUs (Intel Xeon), summing to 2.5 min.", "r²SCAN single point, 3 runs (16 atoms, spin-polarised): from 16 s (150 k-points, light settings) to 53 s (576 k-points) on 16 vCPUs (Intel Xeon), summing to 1.7 min.", "r²SCAN single point with band energies (8 atoms, 1,152 k-points, bands at 205 k-points, spin-polarised): 52 s on 16 vCPUs (Intel Xeon).", "Together these used 5.6 vCPU-hours."]}}